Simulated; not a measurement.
{"formula": "ZrCu2Zn9", "space_group": "P6/mmm", "property": "optical response and colour of a metal", "method": {"name": "r²SCAN", "program": "dft", "known_error": "In our tests on 21 metals, its reflectance near 633 nm missed the measured one by 4 percentage points in the median, but by 19 to 28 in copper, TiN and AuAl₂, and in an earlier test by 38 in VN."}, "notes": ["The spectrum is that of independent particles, without local fields or spin–orbit coupling. The free electrons' damping isn't calculated, but taken as 0.1 eV. The transitions between bands are smeared by 0.1 eV, and their lifetimes, which would smooth peaks and dips, are left out.", "A reflectance is a flat surface's at normal incidence, and the colour is that of its mirror reflection in daylight. They and ε are means over polarisations. The film is free-standing and has that mean ε, and the sunlight is AM1.5G. The sphere is far smaller than the wavelength, and a value for a range is a mean over photon energy.", "The lowest plasmon is taken as the first energy at which ε₁ rises through zero with an ε₂ under 2, or under 5 if that zero is sharp. The strongest peak of energy loss can lie far higher. Over 8 eV ε₁ often grazes zero, so the plasmon can be many eV wide, and another zero could have counted. Its energy hasn't been tested against measurement."], "values": {"unscreened_plasma_energy_of_free_electrons_eV": 5.64, "least_unscreened_plasma_energy_over_polarisations_eV": 4.65, "polarisation_of_plasmon_and_onset": "along c", "lowest_plasmon_eV": 13.16, "interband_onset_eV": null, "reflectance_percent": {"450 nm": 65, "550 nm": 69, "633 nm": 64, "650 nm": 63}, "permittivity_at_633_nm": {"ε1": -2.5, "ε2": 37}, "interband_ε2": {"0.5 eV": 87, "0.75 eV": 48, "1 eV": 36, "1.25 eV": 37, "1.5 eV": 30, "2 eV": 37, "3 eV": 20, "5 eV": 5.4}, "plasmonic_quality_−ε1/ε2_at_633_nm": 0.07, "colour_CIELAB": {"L*": 86, "a*": -2, "b*": 1, "C*": 3}, "sunlight_absorbed_by_an_opaque_piece_percent": 32, "daylight_through_a_10_nm_film_percent": 12, "width_of_hyperbolic_range_eV": 0.0, "absorption_of_a_small_sphere_in_water_um2_per_um3": {"400 to 700 nm": 8.9, "700 to 1350 nm": 3.9}, "mean_interband_ε2_from_800_to_2500_nm": 43}, "structure": {"cell": {"a": 8.386, "c": 2.824}, "sites": [["Zr", "1a", 0, 0, 0], ["Cu", "2c", "1/3", "2/3", 0], ["Zn", "3f", 0.5, 0, 0], ["Zn", "6m", 0.182, 0.364, 0.5]], "relaxed_in": "r²SCAN", "starting_structure": "a calculated one from the Alexandria database"}, "ground_state": {"method": "r²SCAN", "program": "dft", "energy_above_hull_meV_per_atom": 65, "magnetic_order": "none"}, "notes_on_the_results": {"notes": ["The free electrons' plasma energy is 5.64 eV (4.6 across c and 7.2 along c). The plasmon is given for light polarised along c, where the crystal conducts best. With the transitions between bands, the lowest plasmon lies at 13.16 eV, where that polarisation's ε₁ rises through zero and ε₂, with the free electrons' part, is 0.88.", "For light polarised along c, the ε₂ of the transitions between bands is already over 1 at 0.3 eV, the lowest energy that is looked at, so no onset is given. A clear window, in which it stays under 1 just above the plasmon, is looked for only where the plasmon lies under 5 eV.", "At 633 nm, by axis, ε is 5.1 + 34i across c and −18 + 43i along c. Depending on the polarisation, it reflects 60% across c and 72% along c, a contrast of 12 points.", "The absorption of a small sphere of it in water has no strong, clear peak between 0.5 and 5 eV, but rises to 76 μm² per μm³ by 5 eV. The sphere's plasmon needs ε₁ near −3.5 and a small ε₂.", "From 1.55 eV to 2.09 eV, ε₁ is negative for one polarisation and positive for another, and that is the widest of several such stretches. But to count as hyperbolic it has to be larger in size than ε₂ in both, and no such range is 0.05 eV wide. Within that stretch it comes nearest at 1.88 eV, where ε is 5.2 + 32i across c and −11 + 45i along c.", "The remaining notes are on the crystal's structure and ground state.", "Another structure of this formula, one from Alexandria in space group I4_1/amd, lies 53 meV per atom below the crystal."]}, "run_times": {"this_property": ["r²SCAN single point with independent-particle optics (12 atoms, 405 k-points, 139 bands, k·p interpolation between the k-points): 84 s on 4 vCPUs (Intel Xeon)."]}}